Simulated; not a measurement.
{"formula": "K2O2", "space_group": "Cmce", "property": "relaxed structure and ground state", "method": {"name": "r²SCAN", "program": "dft", "in_general": "The crystal is relaxed with density functional theory in a plane-wave PAW code, using r²SCAN, a meta-GGA functional, with spin. DFT starts from a learned potential's guess (PET-MAD or PET-OMat) where that lies near the starting structure, and from the starting structure too where the guess goes far. A few collinear magnetic orders are tried wherever a moment survives, and the relaxation keeps the starting symmetry unless such an order lowers it. All this is at 0 K, for perfectly ordered crystals, without zero-point energy, spin–orbit coupling, a Hubbard U or long-range dispersion forces."}, "notes": ["Its formula, as written here, counts as 2 formula units."], "structure": {"cell": {"a": 6.694, "b": 6.961, "c": 6.45}, "sites": [["K", "8e", 0.25, 0.159, 0.25], ["O", "8f", 0, 0.0874, 0.5687]], "relaxed_in": "r²SCAN", "starting_structure": "a measured one from the Crystallography Open Database", "before_relaxation": {"space_group": "Cmce", "cell": {"a": 6.736, "b": 7.001, "c": 6.479}, "sites": [["K", "8e", 0.25, 0.16, 0.25], ["O", "8f", 0, 0.088, 0.566]]}}, "values": {"volume_Å3_per_atom": 18.78, "density_g_per_cm3": 2.44, "formation_energy_eV_per_atom": -1.18, "cohesive_energy_eV_per_atom": 3.03, "band_gap_eV": 2.95, "least_direct_gap_eV": 3.02, "magnetic_order": "none"}, "measured": ["Measured at an unlisted temperature: a = 6.736 Å, b = 7.001 Å and c = 6.479 Å (Wyckoff, Crystal Structures, volume 1, 1963; COD 9008989). The relaxed volume is 1.6% smaller. In the measured cell, the relaxed fractional coordinates put every atom within 0.02 Å of its measured place."], "notes_on_the_results": {"notes": ["Relaxed K₂O₂ (its formula unit is taken as KO): space group Cmce, 8 atoms in the primitive cell, 18.78 Å³ per atom, 2.44 g/cm³", "Neighbours: K has 6 O (2 at 2.67 and 4 at 2.70 Å). O has 1 O at 1.51 Å and 6 K (2 at 2.67 and 4 at 2.70 Å). The shortest K–K distance is 3.35 Å.", "Formation energy: −1.180 eV per atom, from bcc K (space group Im-3m) and O₂ molecules.", "Cohesive energy: 3.03 eV per atom, from free atoms. The elements' own are K 0.85, O 2.84.", "Magnetism: no moments survive from a start with parallel spins.", "Band gap (r²SCAN): 2.95 eV, indirect, from the zone-boundary point k = (0, 1, 0) to a point near k = (0, 0.31, 0). The least direct gap is 3.02 eV, at a point near k = (0, 0.33, 0). Here k is in the reciprocal axes of the conventional cell."]}, "run_times": {"this_calculation": ["r²SCAN single point, 2 runs (8 atoms): 8 s (72 k-points, spin-polarised) and 8 s (256 k-points) on 4 vCPUs (AMD EPYC).", "r²SCAN relaxation (8 atoms, 72 k-points, 5 steps): 8 s on 4 vCPUs (AMD EPYC).", "r²SCAN single point with band energies, 2 runs (8 atoms, 72 k-points): 4 s (bands at 12 k-points) and 6 s (bands at 92 k-points) on 4 vCPUs (AMD EPYC).", "Together these used 2.3 vCPU-minutes."]}}